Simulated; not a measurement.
{"formula": "Ba3Sr2CaTe6", "space_group": "C2/m", "property": "Seebeck coefficient against doping and temperature", "of": {"carriers": "electrons"}, "method": {"name": "Boltzmann equation at a constant relaxation time, on HSE06's bands with spin–orbit coupling, as our own script fitted them to its levels and r²SCAN's", "program": "The DFT code and BoltzTraP2 26.3.1", "known_error": "In our only tests with gaps over 1 eV in r²SCAN, on three oxides and TiCoSb, whose gaps reach 2.2 eV, it fell short of all 14 measured coefficients, typically by a third. Our checks add no k-points between the lines that a note describes, so a value can occasionally be off by several times what they show, above all where many bands cross near an edge, as in a supercell."}, "notes": ["Each mass is that of one parabolic band with as many electrons and the same conductivity or Seebeck coefficient.", "The values without an axis are for grains of all orientations side by side. In so low a symmetry the axes are the conductivity's principal ones, which are found anew at each doping and temperature.", "While one sign of carrier conducts, the coefficient depends on how the relaxation time changes with energy, and not on its length. The second set of values has scattering in proportion to the density of states, which in doped crystals missed measurements by more, nearly always falling short, and sometimes had the wrong sign.", "The highest power factor is sought among the dopings of 10¹⁷ to 10²¹ per cm³ that give the coefficient the carriers' own sign, and leave the Fermi level within 0.5 eV of the gap.", "Doping only moves the Fermi level in the static crystal's bands, which is crude at 10²¹ per cm³. Phonon drag and polarons are left out, and whether the crystal can be so doped or so heated isn't calculated.", "The remaining notes are on the crystal's structure and ground state.", "The gap in r²SCAN+rVV10 is typically 20 to 30% too narrow, by our tests.", "With spin–orbit coupling a gap in r²SCAN+rVV10 is usually too narrow, so it needn't be nearer the real one than the gap without."], "structure": {"cell": {"a": 20.933, "b": 4.799, "c": 9.611, "beta": 103.37}, "sites": [["Ba", "2a", 0, 0, 0], ["Ba", "4i", 0.3326, 0, 0.6656], ["Sr", "4i", 0.3344, 0, 0.1681], ["Ca", "2c", 0, 0, 0.5], ["Te", "4i", 0.1603, 0, 0.5886], ["Te", "4i", 0.1697, 0, 0.0762], ["Te", "4i", 0.4979, 0, 0.266]], "relaxed_in": "r²SCAN+rVV10", "starting_structure": "a calculated one from the Alexandria database"}, "values": {"net_doping_per_cm3": [1e+18, 1e+19, 1e+20, 1e+21], "seebeck_coefficient_microvolt_per_K": {"300 K": [-481, -286, -115, -28], "600 K": [-572, -374, -187, -56], "900 K": [-624, -426, -234, -81]}, "seebeck_coefficient_with_scattering_by_density_of_states_microvolt_per_K": {"300 K": [-436, -242, -82, -14], "600 K": [-524, -328, -145, -30], "900 K": [-576, -378, -188, -48]}, "seebeck_coefficient_by_axis_microvolt_per_K": {"best conducting": {"300 K": [null, null, -115, -28], "600 K": [-570, -373, -187, -55], "900 K": [-626, -428, -235, -84]}, "second": {"300 K": [-482, -287, -115, -28], "600 K": [-572, -375, -185, -58], "900 K": [-626, -428, -236, -79]}, "third": {"300 K": [-482, -287, -115, -26], "600 K": [-572, -375, -188, -54], "900 K": [-620, -422, -229, -80]}}, "conductivity_over_relaxation_time_1e18_per_ohm_m_s": {"300 K": [0.078, 0.77, 7.5, 63], "600 K": [0.075, 0.75, 7.4, 63], "900 K": [0.072, 0.72, 7.1, 63]}, "conductivity_over_relaxation_time_by_axis_1e18_per_ohm_m_s": {"best conducting": {"300 K": [null, null, 7.6, 67], "600 K": [0.075, 0.75, 7.4, 67], "900 K": [0.073, 0.73, 7.2, 66]}, "second": {"300 K": [0.077, 0.77, 7.5, 66], "600 K": [0.075, 0.75, 7.4, 66], "900 K": [0.073, 0.72, 7.2, 65]}, "third": {"300 K": [0.077, 0.77, 7.5, 55], "600 K": [0.075, 0.74, 7.3, 58], "900 K": [0.072, 0.72, 7.0, 58]}}, "undoped_seebeck_coefficient_microvolt_per_K": {"900 K": -322}, "undoped_seebeck_coefficient_with_scattering_by_density_of_states_microvolt_per_K": {"900 K": -234}, "undoped_seebeck_coefficient_by_axis_microvolt_per_K": {"best conducting": {"900 K": -326}, "second": {"900 K": -322}, "third": {"900 K": -318}}, "undoped_conductivity_over_relaxation_time_1e18_per_ohm_m_s": {"900 K": 3.4e-05}, "undoped_conductivity_over_relaxation_time_by_axis_1e18_per_ohm_m_s": {"best conducting": {"900 K": 3.5e-05}, "second": {"900 K": 3.5e-05}, "third": {"900 K": 3.4e-05}}, "undoped_carriers_of_each_sign_per_cm3": {"900 K": 300000000000000.0}, "fermi_level_above_the_conduction_band_bottom_eV": {"300 K": [-0.08, -0.02, 0.08, 0.37], "600 K": [-0.22, -0.09, 0.05, 0.36], "900 K": [-0.37, -0.19, 0.01, 0.35]}, "conductivity_mass_in_electron_masses": {"300 K": [0.36, 0.36, 0.37, 0.45], "600 K": [0.38, 0.38, 0.38, 0.44], "900 K": [0.39, 0.39, 0.4, 0.45]}, "seebeck_mass_in_electron_masses": {"300 K": [0.91, 0.91, 0.92, 0.92], "600 K": [0.92, 0.92, 0.92, 0.94], "900 K": [0.92, 0.92, 0.92, 0.94]}, "highest_power_factor_over_relaxation_time_1e10_W_per_m_K2_s": {"300 K": 10, "600 K": 27, "900 K": 47}, "doping_at_that_power_factor_per_cm3": {"300 K": 8e+19, "600 K": 2e+20, "900 K": 3e+20}, "seebeck_coefficient_at_that_power_factor_microvolt_per_K": {"300 K": -129, "600 K": -140, "900 K": -144}, "gap_of_these_bands_eV": 1.98}, "ground_state": {"method": "r²SCAN+rVV10", "program": "dft", "energy_above_hull_meV_per_atom": 17, "magnetic_order": "none"}, "notes_on_the_results": {"notes": ["The bands are r²SCAN's, corrected by a fit to HSE06's own levels at 36 k-points. Near the edges the fit misses a point that is left out of it by about 1 meV, on average.", "The bands have a gap of 1.98 eV, against a gap of 1.68 eV in r²SCAN with spin–orbit coupling.", "Within 0.3 eV of their bottom, the conduction bands have minima at the zone-boundary point k = (0.5, 0.5, 0) (2 valleys) and at the zone-boundary point k = (1, 0, 0) (one valley). Here k is in the reciprocal axes of the conventional cell. Valleys with a barrier of under 15 meV between them count as one. Where two bands cross, the interpolation can make the crossing look like a valley.", "The sums count the calculated bands' states within 1.2 eV of the band edges, with BoltzTraP2's limit on the Fermi function's argument (fd._FD_XMAX) set to 60. For the second set, our script finds the mean squared velocity at each energy in bins of 0.005 meV, on up to eight randomly shifted k-meshes.", "BoltzTraP2 interpolated the bands from 1,464 k-points that symmetry leaves distinct, and misses further points near the edges by about 1 meV. The crystal's lattice planes lie up to 10.2 Å apart, so each k-point near a band edge was put on a line of 16 across the zone, at right angles to those planes. As a check, the sums were repeated with lines of half as many, and with a Fourier series that is smoother from one line to the next, each time with other random shifts. That changes the given tables of Seebeck coefficients and conductivities by 5% or less, with a coefficient's size taken as at least 86 μV/K and at most 500. Any that it changes by over 5%, or doesn't give, is null, as is an axis's coefficient wherever its conductivity is. So is any mass or power factor that rests on one, or itself changes by over 10%, or whose best doping isn't settled.", "The undoped values hang on the gap, and the coefficient above all on the assumption that electrons and holes have the same relaxation time. At 900 K they hold only for a perfect crystal, since a real one's defects can outnumber so few carriers. At 300 and 600 K so few carriers cross the gap that they aren't given."]}, "run_times": {"this_property": ["r²SCAN single point, 2 runs (12 atoms): 14 s (24 k-points) and 36 s (96 k-points) on 4 vCPUs (AMD EPYC).", "r²SCAN single point with band energies, 2 runs (12 atoms, 24 k-points): 13 s (bands at 44 k-points) and 17 s (bands at 74 k-points) on 16 vCPUs (AMD EPYC).", "r²SCAN single point with band energies (12 atoms, 24 k-points, bands at 11 k-points): 19 s on 4 vCPUs (AMD EPYC).", "r²SCAN+SOC single point with band energies, 7 runs (12 atoms, 24 k-points): from 17 s (bands at 6 k-points) to 2.6 min (bands at 85 k-points) on 16 vCPUs (Intel Xeon), summing to 9.3 min.", "Gaussian-process model of a hybrid's correction to the bands, 3 runs: 1 to 3 s each on 4 vCPUs, summing to 7 s.", "HSE06+SOC single point with band energies, 3 runs (12 atoms, 10 k-points, light settings): from 85 s (bands at 9 k-points) to 2.4 min (bands at 12 k-points) on 32 vCPUs (Intel Xeon), summing to 5.4 min.", "r²SCAN+SOC single point with band energies, 11 runs (12 atoms, 24 k-points): from 72 s (bands at 97 k-points) to 3.8 min (bands at 96 k-points) on 16 vCPUs (Intel Xeon), summing to 22 min.", "BoltzTraP2, band interpolation and Boltzmann transport, 3 runs (12 atoms): from 11 s (11 bands, 740 irreducible k-points) to 23 s (12 bands, 1,464 irreducible k-points) on 4 vCPUs (AMD EPYC), summing to 48 s.", "BoltzTraP2, band interpolation and search for valleys (12 atoms, 12 bands, 407 irreducible k-points): 4 s on 4 vCPUs (AMD EPYC).", "Together these used 12 vCPU-hours."]}}